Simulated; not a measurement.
{"formula": "HfTi3", "space_group": "P6_3/mmc", "property": "electric field gradients and quadrupole couplings", "method": {"name": "r²SCAN", "program": "dft", "known_error": "In our tests on 74 crystals, 83 quadrupole couplings of various elements lay typically 10% from the measured ones, and within 25% four times in five, though small ones can be far off."}, "notes": ["The gradients are for atoms at rest. Vzz is the tensor's principal value of largest size. A coupling is the size of eQVzz/h, for the isotope's tabulated quadrupole moment Q (Stone, IAEA, INDC(NDS)-0833, 2021).", "Spin–orbit coupling is left out, which can move the gradients at and beside Hf. In our tests it moved some heavy elements' by next to nothing, and Bi's in Bi₂Se₃ by over half."], "caution": "Some of these results are doubtful; see the notes after them.", "values": {"sites": {"Hf": {"Vzz_1e21_V_per_m2": 11.3, "asymmetry": 0.0, "isotope": "177Hf", "quadrupole_coupling_size_MHz": 922, "highest_NQR_line_MHz": 198}, "Ti": {"Vzz_1e21_V_per_m2": 1.92, "asymmetry": 0.23, "Vzz_axis": "along c", "isotope": "49Ti", "quadrupole_coupling_size_MHz": 11.5, "highest_NQR_line_MHz": 2.45}}}, "structure": {"cell": {"a": 6.027, "c": 4.727}, "sites": [["Hf", "2c", "1/3", "2/3", 0.25], ["Ti", "6h", 0.8386, 0.6772, 0.25]], "relaxed_in": "r²SCAN", "starting_structure": "a calculated one from the Materials Project"}, "ground_state": {"method": "r²SCAN", "program": "dft", "energy_above_hull_meV_per_atom": 44, "magnetic_order": "none"}, "notes_on_the_results": {"notes": ["At Hf, a coarser mesh of k-points may change the gradient by up to a quarter, or by 0.04 × 10²¹ V/m² where it is small."]}, "run_times": {"this_property": ["r²SCAN single point with electric field gradients (8 atoms, 3,332 k-points): 10 s on 16 vCPUs (AMD EPYC).", "r²SCAN single point with electric field gradients (8 atoms, 1,694 k-points): 23 s on 4 vCPUs (AMD EPYC).", "Together these used 4.2 vCPU-minutes."]}}